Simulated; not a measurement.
{"formula": "La5Ag2Al", "space_group": "I4/mcm", "property": "orbital make-up of the electronic states", "method": {"name": "r²SCAN, with Löwdin's projections of the states", "program": "our DFT code", "known_error": "In our tests on 61 crystals, our DFT code and VASP agreed within 0.05 eV on a centre and 1 point on a share nine times in ten, but another choice of orbitals often changes a share by 10 to 60% of itself, and typically moves a centre by 0.1 eV, or by 0.3 for an early metal's d and 0.7 for a metal's p."}, "notes": ["Our DFT code projects the states on free atoms' orbitals, made orthogonal by Löwdin's method, and our own script averages over energy, so counts and shares are approximate.", "A shell's centre is the mean energy of the middle 80% of its filled states, over all its element's atoms, and its marks are the means around their 10% and 90% points. Its count includes its share of the bonds, so a formally empty shell has one too.", "Energies are from the Fermi level, and states are counted down to −12 eV, or −17 for La 5d and Al 3p. A shell may have gaps between its marks, so its centre is a mean and needn't be a level. Weight in a distant band can pull a mark far out, and the centre too.", "Densities of states are of both spins, and are converged to about 5%, except beside narrow peaks and in dips. Those at the Fermi level are averaged over about 0.1 eV, so beside a steep edge they take in its tail.", "The rest of the states lies in shells that aren't named, such as most elements' outer s, or in no orbital, as between the atoms. Most metals' empty p shells aren't projected on, so their neighbours' counts and shares take in part of that weight.", "The d shell of La is wide enough to take in part of the neighbours' states, so its weight in the filled states and at the Fermi level can be too high.", "The f shell of La is empty in the free atom, so its count is mixed in from other states, and its weight in the filled states and at the Fermi level depends much on the projection."], "caution": "The crystal's structure or ground state is in some doubt; see the notes after the results.", "values": {"filled_shells": {"La 5d": {"electrons_per_atom": 2.3, "centre_eV": -1.26, "lower_mark_eV": -4.1, "upper_mark_eV": -0.2}, "La 4f": {"electrons_per_atom": 0.1, "centre_eV": -0.95, "lower_mark_eV": -4.3, "upper_mark_eV": -0.1}, "Ag 4d": {"electrons_per_atom": 9.7, "centre_eV": -5.17, "lower_mark_eV": -5.5, "upper_mark_eV": -4.9}, "Al 3p": {"electrons_per_atom": 2.2, "centre_eV": -1.21, "lower_mark_eV": -2.0, "upper_mark_eV": -0.3}}, "states_at_the_fermi_level_per_eV_per_atom": 1.04, "mean_states_per_eV_per_atom_in_ranges_from_the_fermi_level": {"−1.5 to 0 eV": 0.94, "−0.3 to 0 eV": 1.18, "0 to 0.3 eV": 1.07, "0 to 1.5 eV": 1.39}, "shares_at_the_fermi_level_percent": {"La 5d": 71, "La 4f": 7, "Al 3p": 7, "Ag 4d": 2, "the rest": 13}, "states_at_the_fermi_level_per_eV_per_atom_of_its_element": {"La 5d": 1.18, "La 4f": 0.12, "Ag 4d": 0.071, "Al 3p": 0.58}}, "structure": {"cell": {"a": 8.503, "c": 13.442}, "sites": [["La", "4c", 0, 0, 0], ["La", "16l", 0.1619, 0.6619, 0.1532], ["Ag", "8h", 0.3734, 0.8734, 0], ["Al", "4a", 0, 0, 0.25]], "relaxed_in": "r²SCAN", "starting_structure": "a calculated one from the Alexandria database"}, "ground_state": {"method": "r²SCAN", "program": "our DFT code", "energy_above_hull_meV_per_atom": 36, "magnetic_order": "ferromagnetic"}, "notes_on_the_results": {"notes": ["Within 1.5 eV of the Fermi level the density of states, per eV and atom and averaged over about 0.1 eV, is highest (2.05) at the upper end of that range. Within 1.5 eV of the Fermi level it is lowest (0.72) at −0.60 eV.", "The remaining notes are on the crystal's structure and ground state.", "DFT often gives a metal weak moments that the real one lacks, so this one's may not be real."]}, "run_times": {"this_property": ["Our DFT code, r²SCAN single point with density of states (16 atoms, 6×6×6 k-mesh, 10×10×10 k-mesh for the density of states, spin-polarised): 3.0 min on 16 vCPUs (Intel Xeon)."]}}